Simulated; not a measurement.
{"formula": "LaAu2GaAl", "space_group": "I-4m2", "property": "optical response and colour of a metal", "method": {"name": "r²SCAN", "program": "dft", "known_error": "In our tests on 21 metals, its reflectance near 633 nm missed the measured one by 4 percentage points in the median, but by 19 to 28 in copper, TiN and AuAl₂, and in an earlier test by 38 in VN."}, "notes": ["The spectrum is that of independent particles, without local fields or spin–orbit coupling. The free electrons' damping isn't calculated, but taken as 0.1 eV. The transitions between bands are smeared by 0.1 eV, and their lifetimes, which would smooth peaks and dips, are left out.", "A reflectance is a flat surface's at normal incidence, and the colour is that of its mirror reflection in daylight. They and ε are means over polarisations. The film is free-standing and has that mean ε, and the sunlight is AM1.5G. The sphere is far smaller than the wavelength, and a value for a range is a mean over photon energy.", "r²SCAN puts the filled d bands of Au too high, so any transitions from them begin too low, in a true metal by some tenths of an eV. r²SCAN misplaces the f levels of La, so the transitions from or to them are unreliable.", "The lowest plasmon is taken as the first energy at which ε₁ rises through zero with an ε₂ under 2, or under 5 if that zero is sharp. The strongest peak of energy loss can lie far higher. Over 8 eV ε₁ often grazes zero, so the plasmon can be many eV wide, and another zero could have counted. Its energy hasn't been tested against measurement."], "structure": {"cell": {"a": 4.347, "c": 11.135}, "sites": [["La", "2a", 0, 0, 0], ["Au", "4e", 0, 0, 0.3758], ["Ga", "2c", 0, 0.5, 0.25], ["Al", "2d", 0, 0.5, 0.75]], "relaxed_in": "r²SCAN", "starting_structure": "a calculated one from the Alexandria database"}, "values": {"unscreened_plasma_energy_of_free_electrons_eV": 5.3, "least_unscreened_plasma_energy_over_polarisations_eV": 4.25, "polarisation_of_plasmon_and_onset": "across c", "lowest_plasmon_eV": 13.2, "interband_onset_eV": null, "reflectance_percent": {"450 nm": 49, "550 nm": 56, "633 nm": 60, "650 nm": 59}, "permittivity_at_633_nm": {"ε1": -5.9, "ε2": 20}, "interband_ε2": {"0.5 eV": 45, "0.75 eV": 31, "1 eV": 23, "1.25 eV": 25, "1.5 eV": 19, "2 eV": 19, "3 eV": 11, "5 eV": 6.3}, "plasmonic_quality_−ε1/ε2_at_633_nm": 0.29, "colour_CIELAB": {"L*": 80, "a*": 0, "b*": 7, "C*": 7}, "sunlight_absorbed_by_an_opaque_piece_percent": 38, "daylight_through_a_10_nm_film_percent": 27, "width_of_hyperbolic_range_eV": 0.0, "absorption_of_a_small_sphere_in_water_um2_per_um3": {"400 to 700 nm": 19, "700 to 1350 nm": 6.0}, "mean_interband_ε2_from_800_to_2500_nm": 27}, "ground_state": {"method": "r²SCAN", "program": "dft", "energy_above_hull_meV_per_atom": 32, "magnetic_order": "none"}, "notes_on_the_results": {"notes": ["The free electrons' plasma energy is 5.30 eV (5.8 across c and 4.2 along c). The plasmon is given for light polarised across c, where the crystal conducts best. That polarisation's ε₁ first rises through zero at 1.49 eV, but with an ε₂ of 18 that is too damped to count as a plasmon. The lowest zero that is sharp, or has little loss, is the plasmon at 13.20 eV.", "For light polarised across c, the ε₂ of the transitions between bands is already over 1 at 0.3 eV, the lowest energy that is looked at, so no onset is given. A clear window, in which it stays under 1 just above the plasmon, is looked for only where the plasmon lies under 5 eV.", "At 633 nm, depending on the polarisation, it reflects 62% across c and 54% along c, a contrast of 9 points by the unrounded values.", "The absorption of a small sphere of it in water has no strong, clear peak between 0.5 and 5 eV, but rises to 80 μm² per μm³ by 5 eV. The sphere's plasmon needs ε₁ near −3.5 and a small ε₂.", "From 1.49 eV to 1.65 eV, ε₁ is negative for one polarisation and positive for another, and that is the widest of several such stretches. But to count as hyperbolic it has to be larger in size than ε₂ in both, and no such range is 0.05 eV wide. Within that stretch it comes nearest at 1.56 eV, where ε is 1.2 + 21i across c and −12 + 19i along c.", "The remaining notes are on the crystal's structure and ground state.", "The crystal lies 32 meV per atom above another structure of this formula, one from OQMD in space group P4/nmm."]}, "run_times": {"this_property": ["r²SCAN single point with independent-particle optics (5 atoms, 576 k-points, 77 bands, k·p interpolation between the k-points): 86 s on 4 vCPUs (Intel Xeon)."]}}